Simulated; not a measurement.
{"material": "amorphous Hf₄₄Al₃₂Si₂₄ oxide", "family": "amorphous high-κ oxides", "design": {"base": "Hf", "second": "Si", "second_percent": 24, "third": "Al", "third_percent": 32, "fourth": null, "fourth_percent": 0, "nitrogen": 0}, "nominal_atomic_percent": {"Al": 11.27, "Hf": 15.49, "O": 64.79, "Si": 8.45}, "method": "One cell of this glass, which learned potentials quenched from the melt and DFT then relaxed. One cell's values scatter about the glass's. Springs kept the hot anions from pairing. So fast a quench leaves more disorder than a real glass has, and the composition may really crystallise or unmix. VASP then calculated the cells in r²SCAN+rVV10 at one k-point, without spin. A cell counts as relaxed if no force is over 0.15 eV/Å. A learned potential proposes how the ions follow a strain or a field, and directions in which it slides are pinned. That can leave one cell's modulus a fifth too high. The moduli are Voigt's averages, an upper bound. Neighbours are counted within 1.32 times the cation's usual distance to its three nearest anions, and their means are over the cations. The mean bond length averages each kind of bond's median. The formation energy is from the elements' crystals and molecules, whose runs had their own cutoff and k-meshes, with no correction. The electrons' responses are plain r²SCAN's. The spectrum is of independent electrons on a finer mesh, with the empty bands raised by HSE06's shift. Tauc's line is fitted where α is 30,000 to 200,000 per cm, and no gap is given where it ends well below the cells' lowest transitions. The index is at 633 nm, from ε∞ in a finite field, with that spectrum's dispersion.", "check_against_measurements": {"summary": "Against measurements on dense films and bulk glasses of oxides and oxynitrides, this method's mean error, and its root-mean-square error in a change, were: density 1% low and 5% (45 cases); Young's modulus 18% low and 21% (29 cases); index 1% high and 3% (34 cases); dielectric constant κ 3% low and 37% (76 cases); Tauc gap 13% low and 23% (31 cases, and 1 with no value). Over amorphous materials of all sorts, they were 1% high and 2% for 50 bond lengths, and 1% high and 13% for 53 coordination numbers. No formation energy or thermal conductivity was compared.", "properties": {"density": {"bar": "met", "least_change_taken_as_resolved": "12%"}, "Young's modulus": {"bar": "missed, with an error in a change of 21% (23% among films), against a bar of 11% and 64% for predicting no change", "least_change_taken_as_resolved": "26%"}, "refractive index": {"bar": "missed, with an error in a change of 4.1% among films, against a bar of 3.5% and 19% for predicting no change", "least_change_taken_as_resolved": "7%"}, "dielectric constant κ": {"bar": "missed, with an error in a change of 37% (45% among films), against a bar of 15% and 90% for predicting no change", "least_change_taken_as_resolved": "57%"}, "Tauc gap": {"bar": "missed, with an error in a change of 23%, against a bar of 9% and 39% for predicting no change", "least_change_taken_as_resolved": "26%"}, "mean bond length": {"bar": "missed, with an error in a change of 2.7% among films, against a bar of 2% and 22% for predicting no change", "least_change_taken_as_resolved": "4%"}, "mean coordination number": {"bar": "missed, with an error in a change of 13% (15% among films), against a bar of 10% and 69% for predicting no change", "least_change_taken_as_resolved": "17%"}}}, "atoms_in_the_cell": {"Al": 10, "Hf": 15, "O": 63, "Si": 9}, "density_g_per_cm3": 5.498, "youngs_modulus_gpa": 102.739, "mean_coordination": 4.912, "mean_bond_length_angstrom": 1.911, "formation_energy_ev_per_atom": -3.34, "static_dielectric_constant": 9.147, "refractive_index": 1.768, "tauc_gap_ev": 6.162, "bulk_modulus_gpa": 84.949, "shear_modulus_gpa": 39.563, "electronic_dielectric_constant": 3.063, "hse06_gap_between_levels_at_gamma_ev": 5.966, "failures": [], "structure_from_the_learned_potential": {"cubic_cell_side_angstrom": 10.853, "positions_angstrom": {"Al": [[1.333, 2.121, 5.525], [4.592, 3.748, 8.528], [4.21, 1.251, 6.781], [3.982, 1.384, 10.042], [6.645, 6.056, 9.019], [10.486, 7.046, 5.673], [7.438, 4.023, 2.327], [0.966, 9.747, 2.054], [5.706, 9.232, 3.262], [2.623, 10.612, 4.566]], "Hf": [[7.313, 2.278, 10.157], [9.067, 10.474, 1.785], [3.276, 6.484, 8.989], [2.277, 6.469, 1.396], [8.32, 8.168, 7.05], [6.624, 9.277, 10.329], [10.197, 2.625, 3.42], [0.138, 9.301, 8.538], [6.069, 3.361, 5.383], [8.311, 0.244, 8.003], [2.305, 2.742, 2.139], [3.714, 10.397, 1.607], [9.843, 10.348, 4.917], [10.536, 1.594, 10.686], [5.519, 6.834, 1.352]], "O": [[6.485, 7.185, 10.387], [6.865, 0.326, 9.659], [9.218, 0.878, 3.384], [3.054, 1.382, 0.682], [4.162, 9.987, 3.634], [6.741, 5.518, 1.961], [5.059, 5.432, 8.614], [7.806, 9.222, 0.998], [5.345, 5.061, 4.704], [6.963, 9.754, 6.646], [10.424, 9.467, 3.086], [10.335, 7.623, 7.43], [9.699, 4.261, 7.85], [5.225, 2.62, 9.754], [3.137, 1.783, 8.521], [7.335, 6.631, 7.559], [3.891, 6.35, 2.761], [2.067, 0.116, 2.828], [2.391, 7.169, 7.37], [0.275, 6.804, 1.37], [0.987, 2.671, 9.667], [9.287, 3.199, 10.323], [6.675, 2.748, 3.508], [1.581, 6.539, 10.148], [1.384, 2.924, 3.93], [1.427, 3.007, 6.991], [7.763, 3.85, 6.042], [3.937, 6.404, 0.184], [7.001, 10.14, 3.99], [10.495, 8.326, 10.145], [7.507, 4.585, 9.487], [6.525, 2.984, 1.162], [4.36, 8.248, 8.969], [8.307, 0.736, 5.786], [2.315, 9.276, 5.643], [2.156, 4.525, 1.487], [2.343, 8.787, 1.471], [5.533, 0.648, 1.812], [9.831, 5.773, 10.028], [9.269, 8.304, 5.189], [8.056, 9.084, 8.876], [4.222, 2.714, 2.8], [5.712, 1.124, 5.627], [9.686, 5.546, 5.565], [0.002, 10.597, 0.835], [4.369, 10.569, 7.601], [10.169, 2.951, 5.463], [2.978, 1.244, 5.521], [9.082, 3.981, 2.705], [8.608, 1.173, 0.61], [4.256, 10.456, 10.195], [2.067, 9.703, 8.772], [1.216, 7.033, 4.998], [9.817, 10.04, 6.985], [0.348, 2.265, 1.647], [10.079, 0.258, 9.151], [0.645, 0.519, 5.07], [4.817, 2.997, 6.962], [5.887, 7.516, 3.599], [3.888, 7.161, 5.3], [5.293, 8.927, 1.46], [7.932, 2.126, 8.28], [2.894, 4.305, 8.769]], "Si": [[6.889, 0.013, 5.439], [0.012, 6.849, 10.63], [1.963, 2.974, 8.463], [2.441, 7.681, 5.819], [5.644, 2.165, 2.311], [9.364, 4.149, 6.25], [4.755, 6.46, 4.167], [3.689, 9.703, 8.758], [9.147, 4.491, 9.34]]}}, "structure_relaxed_by_dft": {"cubic_cell_side_angstrom": 10.832, "positions_angstrom": {"Al": [[1.308, 2.139, 5.519], [4.597, 3.755, 8.523], [4.193, 1.263, 6.774], [3.972, 1.385, 10.019], [6.64, 6.041, 9.008], [10.468, 7.02, 5.649], [7.432, 4.015, 2.331], [0.959, 9.724, 2.051], [5.691, 9.228, 3.247], [2.609, 10.613, 4.558]], "Hf": [[7.299, 2.263, 10.139], [9.032, 10.434, 1.784], [3.274, 6.47, 8.997], [2.27, 6.463, 1.404], [8.289, 8.142, 7.018], [6.58, 9.251, 10.276], [10.188, 2.607, 3.41], [0.14, 9.266, 8.509], [6.052, 3.352, 5.369], [8.299, 0.241, 7.982], [2.299, 2.735, 2.131], [3.703, 10.382, 1.6], [9.819, 10.323, 4.907], [10.515, 1.57, 10.664], [5.515, 6.831, 1.355]], "O": [[6.49, 7.161, 10.375], [6.851, 0.321, 9.626], [9.189, 0.871, 3.376], [3.041, 1.378, 0.674], [4.153, 9.988, 3.635], [6.697, 5.492, 1.986], [5.052, 5.437, 8.606], [7.752, 9.212, 0.977], [5.329, 5.054, 4.696], [6.936, 9.722, 6.602], [10.404, 9.442, 3.08], [10.318, 7.601, 7.401], [9.685, 4.241, 7.837], [5.215, 2.617, 9.742], [3.132, 1.78, 8.493], [7.331, 6.589, 7.541], [3.872, 6.355, 2.768], [2.058, 0.128, 2.817], [2.389, 7.184, 7.38], [0.267, 6.786, 1.383], [0.985, 2.665, 9.653], [9.27, 3.174, 10.302], [6.672, 2.733, 3.505], [1.568, 6.534, 10.134], [1.392, 2.932, 3.92], [1.431, 3.037, 6.976], [7.753, 3.828, 6.022], [3.927, 6.411, 0.186], [7.0, 10.138, 3.955], [10.451, 8.31, 10.124], [7.487, 4.565, 9.475], [6.525, 2.98, 1.159], [4.387, 8.238, 8.966], [8.289, 0.739, 5.779], [2.297, 9.273, 5.632], [2.176, 4.514, 1.459], [2.337, 8.766, 1.471], [5.529, 0.641, 1.794], [9.807, 5.753, 10.013], [9.253, 8.278, 5.165], [8.029, 9.06, 8.835], [4.217, 2.701, 2.8], [5.692, 1.13, 5.609], [9.687, 5.511, 5.542], [10.829, 10.565, 0.83], [4.37, 10.556, 7.583], [10.165, 2.915, 5.465], [2.964, 1.261, 5.517], [9.077, 3.968, 2.701], [8.592, 1.152, 0.603], [4.258, 10.44, 10.175], [2.07, 9.682, 8.775], [1.23, 7.01, 4.992], [9.8, 10.008, 6.96], [0.349, 2.249, 1.643], [10.068, 0.247, 9.124], [0.643, 0.53, 5.042], [4.817, 2.999, 6.961], [5.881, 7.515, 3.592], [3.899, 7.173, 5.311], [5.258, 8.913, 1.458], [7.925, 2.122, 8.259], [2.896, 4.305, 8.776]], "Si": [[6.871, 0.021, 5.415], [10.831, 6.836, 10.621], [1.959, 2.981, 8.45], [2.443, 7.678, 5.823], [5.641, 2.157, 2.304], [9.353, 4.121, 6.239], [4.747, 6.461, 4.167], [3.693, 9.683, 8.741], [9.128, 4.469, 9.326]]}}, "run_times": ["melt and quench on the learned potential PET-MAD-S 1.6 (with VASP's single points, to correct its pressure), 6 runs (97 to 102 atoms): 5,458 to 6,808 s each on 4 vCPUs (AMD EPYC).", "r²SCAN+rVV10 relaxation in VASP, 6 runs (97 to 102 atoms): 235 to 675 s each on 16 vCPUs (AMD EPYC, Intel Xeon).", "r²SCAN response to a field in VASP, 4 runs (97 to 102 atoms): 790 to 2,011 s each on 16 vCPUs (AMD EPYC, Intel Xeon).", "r²SCAN+rVV10 force constants in VASP, 4 runs (97 to 102 atoms): 442 to 740 s each on 16 vCPUs (AMD EPYC, Intel Xeon).", "r²SCAN+rVV10 elastic constants in VASP, 5 runs (97 to 102 atoms): 672 to 1,268 s each on 16 vCPUs (AMD EPYC, Intel Xeon).", "HSE06 levels in VASP, 4 runs (97 to 102 atoms): 125 to 214 s each on 16 vCPUs (AMD EPYC).", "r²SCAN optical spectrum in VASP, 4 runs (97 to 102 atoms): 410 to 648 s each on 16 vCPUs (AMD EPYC).", "r²SCAN+rVV10 elastic constants in VASP, with no result: 618 s on 16 vCPUs (AMD EPYC)."]}